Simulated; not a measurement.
{"formula": "BaAlF5", "space_group": "P2_1", "property": "band gap", "method": {"name": "HSE06, without phonons or spin–orbit coupling, but for the values that name the coupling", "program": "dft"}, "notes": ["The remaining notes are on the crystal's structure and ground state.", "A real form can lie above another if it is made at high pressure or temperature. DFT can also misrank two forms, as r²SCAN puts rutile above anatase, and hcp Co above bcc."], "values": {"band_gap_eV": 9.79, "gap_type": "direct", "valence_top_at": "Γ", "conduction_bottom_at": "Γ", "least_direct_gap_eV": 9.79, "band_gap_with_spin_orbit_eV": 9.8}, "structure": {"cell": {"a": 5.257, "b": 9.672, "c": 7.383, "beta": 91.17}, "sites": [["Ba", "2a", 0.0147, 0, 0.387], ["Ba", "2a", 0.4856, 0.3459, 0.1401], ["Al", "2a", 0.017, 0.6308, 0.0758], ["Al", "2a", 0.4745, 0.2356, 0.6311], ["F", "2a", 0.0128, 0.7593, 0.9019], ["F", "2a", 0.0475, 0.5141, 0.2585], ["F", "2a", 0.2, 0.2453, 0.7953], ["F", "2a", 0.2306, 0.5331, 0.9424], ["F", "2a", 0.2496, 0.0497, 0.0307], ["F", "2a", 0.2475, 0.252, 0.448], ["F", "2a", 0.2735, 0.7369, 0.5279], ["F", "2a", 0.2949, 0.7296, 0.1749], ["F", "2a", 0.4407, 0.0555, 0.6376], ["F", "2a", 0.4882, 0.4171, 0.6588]], "relaxed_in": "r²SCAN", "starting_structure": "a measured one from the Crystallography Open Database"}, "ground_state": {"method": "r²SCAN", "program": "dft", "energy_above_hull_meV_per_atom": 9, "band_gap_eV": 8.47, "magnetic_order": "none"}, "notes_on_the_results": {"notes": ["The gap with spin–orbit coupling is HSE06's, plus the 0.01 eV that the coupling adds to the gap in r²SCAN on this structure.", "The remaining notes are on the crystal's structure and ground state.", "The crystal lies 9 meV per atom above another structure of this formula, a measured one (COD 1000129) in space group P2_12_12_1."], "on_the_method": {"known_error": "In our tests on 19 halides to which it gave over 6 eV, HSE06 was 2 eV narrower than the measured gap on average."}}, "run_times": {"this_property": ["HSE06 single point with band energies (28 atoms, 12 k-points, bands at 4 k-points): 29 s on 16 vCPUs (AMD EPYC).", "r²SCAN+SOC single point with band energies (28 atoms, 24 k-points, with a search for the band edges over many further k-points): 2.4 min on 16 vCPUs (AMD EPYC).", "Together these used 46 vCPU-minutes.", "Of these, the runs added for a study of the band edges with spin–orbit coupling (methods run: r²SCAN+SOC) used 38 vCPU-minutes.", "A calculation may also rest on runs that weren't added for it."]}}